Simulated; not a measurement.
{"formula": "SrCdSbH", "space_group": "P3m1", "property": "refractive index and optical absorption", "method": {"name": "r²SCAN by independent particles, moved to HSE06's gap, without excitons, local fields, phonons or spin–orbit coupling", "program": "dft", "known_error": "In our tests on 54 crystals with direct gaps over 1.2 eV, it missed the refractive index measured below the gap by 3% on average, while Abbe numbers were about a quarter too high, and absorption near the edge was often only half the measured."}, "notes": ["If p, d or f levels of Sb form a band edge, spin–orbit coupling mixes them, which can shrink the spread between polarisations.", "The onsets share the error of HSE06's gap. In our tests on 150 semiconductors to which it gave 1 to 4 eV, HSE06 missed the measured gap by 0.3 eV on average, and was up to about 1 eV too narrow in ionic ones.", "The remaining notes are on the crystal's structure and ground state.", "The gap in r²SCAN is typically 20 to 30% too narrow, by our tests.", "With spin–orbit coupling a gap in r²SCAN is usually too narrow, so it needn't be nearer the real one than the gap without."], "caution": "Some of these results are doubtful; see the notes after them.", "structure": {"cell": {"a": 4.659, "c": 5.134}, "sites": [["Sr", "1a", 0, 0, 0], ["Cd", "1b", "1/3", "2/3", 0.429], ["Sb", "1c", "2/3", "1/3", 0.5834], ["H", "1b", "1/3", "2/3", 0.0621]], "relaxed_in": "r²SCAN", "starting_structure": "a calculated one, made by putting other elements into a structure from the Materials Project or the Crystallography Open Database and relaxing it with the learned potential PET-OMat"}, "values": {"refractive_index_at_long_wavelengths": 3.05, "electronic_permittivity": 9.33, "refractive_index_at_589_nm": 3.79, "refractive_index_at_589_nm_by_polarisation": {"across c": 4.01, "along c": 3.3}, "birefringence_at_long_wavelengths": 0.337, "birefringence_at_589_nm": 0.716, "abbe_number": null, "onset_of_direct_absorption_at_1_per_μm_eV": 1.94, "onset_above_band_gap_eV": 0.21, "onset_of_direct_absorption_at_10_per_μm_eV": 2.39, "direct_absorption_at_589_nm_per_μm": 4.1, "efficiency_of_an_ideal_solar_cell_0.5_μm_thick_by_direct_absorption_percent": 20.6}, "ground_state": {"method": "r²SCAN", "program": "dft", "energy_above_hull_meV_per_atom": 13, "magnetic_order": "none"}, "notes_on_the_results": {"notes": ["Every transition is moved up by 0.27 eV, which makes the least direct gap 1.92 eV, as in HSE06. The band gap in HSE06 is 1.73 eV, and without phonons nothing is absorbed between the two.", "The transition across r²SCAN's least direct gap, at A, is allowed: its Kane energy 2|p|²/m is 10.36 eV, as a mean over polarisations (16 across c and 0.00 along c). That is summed over the 2 transitions within about 0.03 eV of the lowest.", "Some polarisation reaches 1 per μm at 1.93 eV, and at 2.15 eV all of them do, a spread of 0.22 eV. By axis, it is first reached at 1.93 eV across c and 2.15 eV along c.", "Up to 9 eV, the mean ε₂, smoothed by 0.1 eV, has a peak of 22 at 3.5 eV.", "Light of 589 nm lies above the direct gap, so the index there is the real part of a complex one, which we haven't tested and which can change fast with the wavelength. The mean index rises by 0.3526 from 656 to 486 nm, for an Abbe number of 7.9, which doesn't count, since the crystal absorbs at or near those wavelengths.", "Sunlight (AM1.5G) offers 21.6 mA/cm² above the band gap of 1.73 eV, of which a film 500 nm thick on a mirror, with no reflection at its front, absorbs 15.8 by direct transitions. With only the radiative loss of a perfect absorber with that gap, a film's efficiency would be 20.6%.", "Spin–orbit coupling, which is left out, narrows the least direct gap by 0.21 eV, and may move the onsets by as much. The absorption at 589 nm could then be much stronger.", "The remaining notes are on the crystal's structure and ground state.", "The crystal lies 13 meV per atom above another structure of this formula, one from Alexandria in space group R-3m."]}, "run_times": {"this_property": ["HSE06 single point with band energies (4 atoms, 5×5×5 k-mesh, bands at 4 k-points): 16 s on 16 vCPUs (AMD EPYC).", "r²SCAN single point with independent-particle optics (4 atoms, 180 k-points, 47 bands, k·p interpolation between the k-points): 25 s on 4 vCPUs (Intel Xeon).", "r²SCAN single point with independent-particle optics (4 atoms, 180 k-points, 1 k-point for the optics, 13 empty bands): 10 s on 4 vCPUs (Intel Xeon).", "Together these used 6.6 vCPU-minutes."]}}